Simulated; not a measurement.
{"formula": "KCoF3", "space_group": "Pm-3m", "property": "relaxed structure and ground state", "method": {"name": "HSEsol", "program": "dft", "in_general": "The crystal is relaxed with density functional theory in a plane-wave PAW code, using HSEsol, a hybrid of PBEsol with a quarter of exact exchange at short range, with spin. DFT starts from a learned potential's guess (PET-MAD or PET-OMat) where that lies near the starting structure, and from the starting structure too where the guess goes far. A few collinear magnetic orders are tried wherever a moment survives, and the relaxation keeps the starting symmetry unless such an order lowers it. All this is at 0 K, for perfectly ordered crystals, without zero-point energy, spin–orbit coupling, a Hubbard U or long-range dispersion forces. Here r²SCAN relaxes each crystal first and searches its magnetic orders. HSEsol then relaxes it again on a coarser k-mesh, and its energy is corrected to the usual mesh by the change that r²SCAN shows between the two. In HSE06, where we tested it, that leaves an error of about 2 meV per atom in an insulator, and up to 20 in a metal. Where both functionals give a crystal no moments and a gap of over 0.15 eV, and r²SCAN shows that the coarser mesh displaces its structure, that is corrected in the same way.", "caveats": ["The hcp Co that was compared keeps the crystal's symmetry. In our tests in HSE06, a state of its d orbitals with lower symmetry lay up to 0.11 eV per atom below that, though still above fcc Co.", "HSEsol keeps HSE06's screening length, which HSE06's authors chose partly by its agreement with 13 solids' measured band gaps, and this crystal may have been among them."]}, "notes": ["The hcp Co that was compared keeps the crystal's symmetry. In our tests in HSE06, a state of its d orbitals with lower symmetry lay up to 0.11 eV per atom below that, though still above fcc Co."], "caution": "Some of these results are doubtful; see the notes after them.", "structure": {"cell": {"a": 4.026}, "sites": [["K", "1a", 0, 0, 0], ["Co", "1b", 0.5, 0.5, 0.5], ["F", "3c", 0, 0.5, 0.5]], "relaxed_in": "HSEsol", "starting_structure": "a measured one from the Crystallography Open Database", "before_relaxation": {"space_group": "Pm-3m", "cell": {"a": 4.071}, "sites": [["K", "1a", 0, 0, 0], ["Co", "1b", 0.5, 0.5, 0.5], ["F", "3c", 0, 0.5, 0.5]]}}, "values": {"volume_Å3_per_atom": 13.05, "density_g_per_cm3": 3.94, "formation_energy_eV_per_atom": -2.697, "band_gap_eV": 4.8, "least_direct_gap_eV": 4.82, "magnetic_order": "antiferromagnetic", "net_spin_moment_μB_per_formula_unit": 0.0, "largest_atomic_spin_moment_μB": 2.62}, "measured": ["Measured at an unlisted temperature: a = 4.071 Å (Knox, Acta Crystallographica 14, 583, 1961; COD 2310428). The relaxed volume is 3.3% smaller."], "notes_on_the_results": {"notes": ["Relaxed KCoF₃: space group Pm-3m, 5 atoms in the primitive cell, 13.05 Å³ per atom, 3.94 g/cm³", "Neighbours: K has 12 F at 2.85 Å [KF₁₂ cuboctahedron]. Co has 6 F at 2.01 Å [CoF₆ octahedron]. F has 2 Co at 2.01 Å (180° apart) and 4 K at 2.85 Å. The shortest K–Co distance is 3.49 Å.", "Formation energy: −2.697 eV per atom, from bcc K (space group Im-3m), ferromagnetic fcc Co (space group Fm-3m; HSEsol puts this form 172 meV per atom lower than hcp Co) and F₂ molecules.", "Magnetism: antiferromagnetic, with no net moment. Spins are opposed in all of the Co–Co pairs at 4.03 Å and in none at 5.69 Å. The spins form alternating (111) layers, 2.3 Å apart. The pairs that F bridges at over 140° are Co–F–Co at 4.03 Å (180°), all opposed. The moments within atomic spheres, whose radii are about 0.4 of each atom's shortest bond and so grow with it, are Co ±2.62 μB. This order is the lowest that a search in r²SCAN found from 17 collinear starts. When r²SCAN's parallel spins are started again from other bonds or larger moments, they lead to a lower state than before, on which HSEsol wasn't run. So a lower state may have been missed, and no energy between orders is given.", "HSEsol began from r²SCAN's result, and ran on a coarser k-mesh. r²SCAN makes this crystal a metal, unlike HSEsol, so it can't correct the energy for that mesh, which may leave it off by a few meV per atom.", "r²SCAN had relaxed the crystal to 13.30 Å³ per atom.", "Band gap (HSEsol): 4.80 eV, indirect. The least direct gap is 4.82 eV. That is in the zone of the magnetic cell, which is twice as large as the crystal's primitive cell and folds its bands. That is from a start with the d or f orbitals filled another way, which ends 319 meV per atom below the usual start, with no atom moved. On this structure r²SCAN has no gap."], "on_the_method": {"caveats": ["This order is the lowest that a search in r²SCAN found from 17 collinear starts. When r²SCAN's parallel spins are started again from other bonds or larger moments, they lead to a lower state than before, on which HSEsol wasn't run. So a lower state may have been missed, and no energy between orders is given."]}}, "run_times": {"this_calculation": ["r²SCAN single point, 34 runs: from 1 s (5 atoms, 7×7×7 k-mesh, light settings) to 68 s (10 atoms, 648 k-points, spin-polarised) on 4 vCPUs (AMD EPYC), summing to 6.1 min.", "r²SCAN single point (5 atoms, 1,296 k-points, spin-polarised): 14 s on 16 vCPUs (AMD EPYC).", "r²SCAN relaxation, 3 runs (spin-polarised): from 21 s (5 atoms, 9×9×9 k-mesh, 5 steps) to 34 s (10 atoms, 4×4×4 k-mesh, 7 steps) on 4 vCPUs (AMD EPYC), summing to 88 s.", "r²SCAN relaxation, 6 runs (spin-polarised): from 19 s (5 atoms, 1,296 k-points, 4 steps) to 89 s (10 atoms, 4×4×4 k-mesh, 11 steps) on 16 vCPUs, summing to 4.2 min.", "HSEsol single point, 4 runs (spin-polarised): from 25 s to 46 s (both of those: 5 atoms, 128 k-points) on 16 vCPUs (AMD EPYC), summing to 2.3 min.", "PBEsol+U single point, 12 runs (spin-polarised): from 2 s (10 atoms, 25 k-points) to 3 s (10 atoms, 3×3×3 k-mesh) on 4 vCPUs (AMD EPYC), summing to 27 s.", "PBEsol+U search for the lowest filling of the orbitals, 3 runs (spin-polarised, light settings): from 6 s (10 atoms, 25 k-points) to 13 s (10 atoms, 3×3×3 k-mesh) on 4 vCPUs (AMD EPYC), summing to 28 s.", "HSEsol relaxation, 2 runs (spin-polarised): 85 s (10 atoms, 4×4×4 k-mesh, 4 steps) and 5.4 min (5 atoms, 128 k-points, 5 steps) on 16 vCPUs (AMD EPYC).", "r²SCAN single point with band energies (10 atoms, 9×9×9 k-mesh, bands at 72 k-points, spin-polarised): 15 s on 16 vCPUs (Intel Xeon).", "HSEsol single point with band energies, 2 runs (10 atoms, 5×5×5 k-mesh, bands at 7 k-points, spin-polarised): 2.4 to 3.0 min each on 16 vCPUs (AMD EPYC).", "Together these used 5.7 vCPU-hours."]}}